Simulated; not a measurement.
{"formula": "Sr8V6O19", "space_group": "C2", "property": "phonon spectrum", "method": {"name": "harmonic phonons by finite displacements in r²SCAN+U", "program": "The DFT code for the forces and phonopy 4.13 for the interpolation, with our own scripts for the force constants and sums", "known_error": "In our tests of r²SCAN on magnetic insulators, mostly with a U, the highest optical frequency at Γ, without any longitudinal shift, was typically 1% from the measured one and at worst 35% (17 crystals), and the entropy, which lacks the spins' part, up to 22% too low (4)."}, "notes": ["The force constants are from frozen waves at 8 distinct wavevectors, on a superlattice that is at least 11 Å across.", "Its magnetic state has less symmetry than its space group, as has any distortion that comes with it, which can split modes, and where it makes two kinds of one named point, the softer is listed.", "The LO–TO splitting is from Born charges and ε∞ found by perturbation theory with PBEsol+U, on the crystal as relaxed in PBEsol+U, with a U of 2.4 eV on V, so the longitudinal modes and the highest frequency are less sure than the rest.", "The optical frequencies at Γ are without the shift of the longitudinal modes.", "The sums over the modes are given whether or not the crystal survives to each temperature, and leave out anharmonicity, thermal expansion and the spins' part.", "The forces are those of its calculated ferrimagnetic order at 0 K.", "An instability between the calculated wavevectors could be missed, as could a weak one to a uniform strain.", "The Debye temperature is that of a Debye spectrum with the same mean frequency, and can lie far from the usual one, which rests on the sound waves.", "The dispersion's lines are in the reciprocal axes of the conventional cell, and run from Γ up to the wave that doubles the primitive cell. A point with * is interpolated, which is least sure for the lowest branches, and can make a real mode imaginary. At ζ = 0 the longitudinal modes have their shift for that direction. The moments make some equivalent directions unlike. Each line is only one of those, and its indices don't say which. Only the lowest and the highest modes are listed, and … stands for the rest.", "Wavevectors q are in the reciprocal axes of the conventional cell. After ≡ comes the shortest equivalent one.", "The remaining notes are on the crystal's structure and ground state.", "In our tests on oxides, the gap in r²SCAN with a U missed measured ones by 0.5 eV on average, and was about as often too wide as too narrow.", "r²SCAN+U can choose the wrong magnetic order, or give one to a crystal that really has none.", "With a U, an order of the d orbitals can distort a crystal far more than it really does."], "caution": "Some of these results are doubtful; see the notes after them.", "values": {"has_imaginary_modes": false, "highest_frequency_cm-1": 878, "optical_frequencies_at_gamma_cm-1": [71, 75, 79, 82, 89, 92, 104, 108, 110, 114, 115, 117, 127, 128, 128, 132, 133, 136, 139, 145, 147, 148, 154, 154, 154, 156, 159, 163, 163, 168, 170, 172, 176, 180, 196, 204, 209, 216, 217, 225, 233, 241, 253, 254, 255, 257, 260, 266, 268, 272, 287, 299, 300, 308, 313, 328, 329, 344, 345, 348, 351, 362, 369, 378, 385, 393, 396, 398, 404, 414, 424, 427, 428, 443, 459, 465, 473, 497, 510, 531, 543, 558, 564, 567, 569, 578, 578, 592, 613, 621, 660, 676, 703, 726, 765, 875], "highest_longitudinal_frequency_at_gamma_cm-1": 876, "frequencies_at_zone_boundary_cm-1": {"q = (1, 0, 0) ≡ (0, 1, 0)": [39, 41, 45, 47, 79, 81, 83, 85, 99, 102, 104, 106, 107, 113, 115, 117, 127, 127, 129, 131, 133, 139, 145, 147, 153, 154, 156, 156, 158, 164, 164, 166, 167, 170, 175, 180, 186, 195, 209, 212, 218, 225, 232, 237, 237, 251, 252, 254, 261, 263, 264, 268, 271, 287, 299, 300, 308, 313, 328, 330, 344, 345, 349, 351, 362, 369, 385, 393, 396, 398, 404, 407, 414, 427, 428, 442, 447, 461, 463, 473, 505, 531, 536, 543, 558, 566, 569, 576, 578, 578, 610, 621, 652, 662, 682, 725, 727, 770, 878], "q = (0, 0, 1/2)": [74, 87, 94, 96, 97, 101, 108, 108, 113, 113, 116, 117, 119, 120, 122, 122, 128, 129, 129, 134, 135, 137, 143, 150, 152, 158, 160, 168, 179, 180, 184, 188, 190, 192, 200, 203, 208, 209, 213, 230, 231, 236, 239, 239, 240, 252, 258, 268, 274, 281, 282, 287, 303, 304, 306, 308, 317, 329, 330, 342, 344, 345, 349, 360, 361, 365, 376, 387, 390, 390, 401, 402, 422, 432, 436, 440, 443, 459, 459, 481, 484, 529, 550, 550, 554, 563, 569, 576, 580, 592, 612, 637, 672, 677, 709, 714, 723, 747, 870], "q = (1/2, 1/2, 0)": [74, 89, 93, 95, 98, 103, 104, 105, 111, 114, 114, 118, 119, 121, 122, 123, 129, 130, 131, 133, 136, 138, 140, 149, 151, 159, 166, 168, 177, 180, 182, 188, 190, 196, 200, 202, 206, 207, 215, 226, 230, 232, 238, 239, 246, 255, 257, 267, 270, 279, 282, 289, 304, 306, 308, 308, 314, 330, 334, 341, 343, 346, 352, 358, 362, 365, 376, 386, 390, 393, 402, 403, 425, 428, 438, 438, 447, 456, 460, 474, 499, 506, 550, 552, 561, 562, 568, 576, 584, 592, 613, 638, 671, 677, 708, 714, 723, 748, 870], "q = (1, 0, 1/2) ≡ (0, 1, 1/2)": [76, 87, 94, 97, 98, 98, 105, 108, 108, 113, 113, 118, 120, 120, 122, 126, 129, 129, 132, 135, 136, 138, 139, 151, 152, 157, 163, 169, 174, 183, 185, 186, 190, 196, 201, 201, 204, 209, 213, 227, 229, 230, 236, 246, 247, 252, 260, 266, 270, 279, 280, 287, 304, 304, 307, 310, 318, 331, 333, 341, 341, 344, 355, 358, 359, 366, 377, 386, 390, 392, 403, 403, 423, 430, 431, 444, 445, 457, 465, 474, 487, 525, 548, 550, 557, 562, 568, 576, 580, 593, 612, 637, 673, 677, 707, 716, 723, 747, 870], "q = (1/2, 1/2, 1/2)": [94, 96, 97, 97, 106, 107, 110, 113, 115, 118, 118, 120, 122, 125, 126, 128, 129, 132, 132, 137, 142, 144, 144, 146, 155, 165, 169, 176, 179, 181, 183, 186, 187, 206, 212, 213, 217, 218, 226, 228, 231, 238, 245, 254, 260, 272, 276, 276, 280, 285, 286, 287, 292, 293, 305, 305, 308, 310, 321, 326, 337, 348, 358, 360, 361, 369, 372, 380, 387, 390, 400, 408, 413, 415, 437, 442, 454, 456, 473, 476, 504, 509, 517, 536, 559, 562, 569, 570, 575, 581, 623, 633, 660, 668, 687, 704, 714, 721, 867]}, "dispersion_cm-1": {"(ζ, 0, 0)": {"ζ = 0": [0, 0, 0, 71, 75, 79, 82, 89, 93, 104, 109, 110, 115, 115, 117, 127, 128, "…", 682, 703, 726, 765, 875], "ζ = 1/2*": [74, 89, 93, 95, 98, 100, 106, 107, 109, 114, 115, 118, 119, 121, 122, "…", 708, 715, 723, 748, 870], "ζ = 1": [39, 41, 45, 47, 79, 81, 83, 85, 99, 102, 104, 106, 107, 113, 115, "…", 682, 725, 727, 770, 878]}, "(0, ζ, 0)": {"ζ = 0": [0, 0, 0, 71, 75, 79, 82, 89, 92, 104, 108, 110, 114, 115, 117, 127, 128, "…", 680, 722, 727, 768, 876], "ζ = 1/2*": [22, 22, 41, 60, 63, 81, 84, 94, 97, 104, 108, 108, 114, 115, 116, "…", 681, 724, 727, 769, 877], "ζ = 1": [39, 41, 45, 47, 79, 81, 83, 85, 99, 102, 104, 106, 107, 113, 115, "…", 682, 725, 727, 770, 878]}, "(0, 0, ζ)": {"ζ = 0": [0, 0, 0, 71, 75, 79, 82, 89, 93, 104, 109, 111, 115, 115, 117, 127, 128, "…", 682, 703, 726, 765, 875], "ζ = 1/4*": [52, 53, 84, 86, 92, 95, 99, 100, 102, 107, 110, 113, 117, 119, 123, "…", 689, 705, 729, 756, 872], "ζ = 1/2": [74, 87, 94, 96, 97, 101, 108, 108, 113, 113, 116, 117, 119, 120, 122, "…", 709, 714, 723, 747, 870]}}, "density_of_states": {"bin_width_cm-1": 50, "percent_of_modes": [0, 5, 18, 12, 10, 9, 8, 9, 6, 4, 3, 6, 2, 3, 3, 0, 0, 1]}, "mean_frequency_cm-1": 315, "mean_frequency_by_element_cm-1": {"Sr": 135, "V": 323, "O": 389}, "debye_temperature_of_the_mean_frequency_K": 605, "widest_gap_cm-1": 97, "branch_groups": [{"branches": 92, "range_cm-1": [0, 640], "kinetic_energy_percent": {"O": 55, "Sr": 26, "V": 19}}, {"branches": 6, "range_cm-1": [649, 770], "kinetic_energy_percent": {"O": 90}}, {"branches": 1, "range_cm-1": [867, 878], "kinetic_energy_percent": {"O": 82, "V": 18}}], "zero_point_energy_meV_per_atom": 58.6, "vibrational_free_energy_meV_per_atom": {"50 K": 58, "100 K": 57, "200 K": 46, "298 K": 28, "600 K": -67, "1000 K": -249}, "vibrational_entropy_J_per_K_mol_atoms": {"50 K": 1.3, "100 K": 5.5, "200 K": 14.5, "298 K": 21.9, "600 K": 37.3, "1000 K": 49.6}, "isochoric_heat_capacity_J_per_K_mol_atoms": {"50 K": 3.4, "100 K": 9.3, "200 K": 16.6, "298 K": 20.1, "600 K": 23.5, "1000 K": 24.4}, "isochoric_specific_heat_at_298_K_J_per_g_K": 0.506, "mean_on_site_force_constant_N_per_m": {"Sr": 110, "V": 379, "O": 174}, "rms_displacement_along_one_axis_at_298_K_Å": {"Sr": 0.079, "V": 0.059, "O": 0.089}, "rms_displacement_along_one_axis_at_0_K_Å": {"Sr": 0.04, "V": 0.036, "O": 0.06}, "rms_displacement_by_axis_at_298_K_Å": {"Sr": {"a": 0.08, "b": 0.076, "c": 0.08}, "V": {"a": 0.058, "b": 0.061, "c": 0.058}, "O": {"a": 0.087, "b": 0.093, "c": 0.087}}}, "structure": {"cell": {"a": 5.508, "b": 27.865, "c": 5.508, "beta": 90.47}, "sites": [["Sr", "2a", 0, 0, 0], ["Sr", "2a", 0, 0.1324, 0], ["Sr", "2a", 0, 0.7281, 0], ["Sr", "2a", 0, 0.8626, 0], ["Sr", "2b", 0, 0.229, 0.5], ["Sr", "2b", 0, 0.3627, 0.5], ["Sr", "2b", 0, 0.4995, 0.5], ["Sr", "2b", 0, 0.6303, 0.5], ["V", "2a", 0, 0.2924, 0], ["V", "2a", 0, 0.4273, 0], ["V", "2a", 0, 0.57, 0], ["V", "2b", 0, 0.0729, 0.5], ["V", "2b", 0, 0.7849, 0.5], ["V", "2b", 0, 0.9385, 0.5], ["O", "2a", 0, 0.2222, 0], ["O", "2a", 0, 0.3623, 0], ["O", "2a", 0, 0.4928, 0], ["O", "2a", 0, 0.64, 0], ["O", "2b", 0, 0.1413, 0.5], ["O", "2b", 0, 0.7193, 0.5], ["O", "2b", 0, 0.9994, 0.5], ["O", "4c", 0.2314, 0.7977, 0.7304], ["O", "4c", 0.2394, 0.5674, 0.2387], ["O", "4c", 0.2404, 0.9246, 0.7403], ["O", "4c", 0.2405, 0.9245, 0.2597], ["O", "4c", 0.247, 0.7938, 0.2519], ["O", "4c", 0.2483, 0.0669, 0.2524]], "relaxed_in": "r²SCAN+U (U = 1 eV on V)", "starting_structure": "a calculated one from the Materials Project"}, "ground_state": {"method": "r²SCAN+U", "program": "dft", "energy_above_hull_meV_per_atom": 6, "magnetic_order": "ferrimagnetic"}, "notes_on_the_results": {"notes": ["The zone's boundary is listed only where a wave doubles the cell. The softest mode there has 54% of its kinetic energy on Sr, 24% on V and 22% on O.", "Its d or f orbitals are ordered, and how its modes split depends on which of their states the search found.", "The remaining notes are on the crystal's structure and ground state.", "The crystal's relaxation began in space group Amm2 with 33 atoms in the primitive cell, and didn't keep that symmetry."]}, "run_times": {"this_property": ["r²SCAN+U single point, 489 runs (spin-polarised): from 2.2 min (33 atoms, 192 k-points) to 28 min (66 atoms, 96 k-points) on 16 vCPUs, summing to 61 h.", "r²SCAN+U single point, 403 runs (spin-polarised): from 9 s (33 atoms, 192 k-points) to 17 s (66 atoms, 96 k-points) on one H100 GPU, summing to 91 min.", "PBEsol+U single point, 2 runs (33 atoms, 24 k-points, spin-polarised): 74 to 87 s each on 4 vCPUs (Intel Xeon).", "PBEsol+U single point (33 atoms, 120 k-points, spin-polarised): 2.1 min on 16 vCPUs (Intel Xeon).", "PBEsol+U search for the lowest filling of the orbitals (33 atoms, 9 k-points, spin-polarised, light settings): 6.0 min on 4 vCPUs (Intel Xeon 6975P-C).", "PBEsol+U relaxation, 2 runs (33 atoms, spin-polarised): 5 s (100 k-points, 2 steps) and 9 s (48 k-points, 11 steps) on one H100 GPU.", "PBEsol+U single point with band energies (33 atoms, 100 k-points, bands at 142 k-points, spin-polarised): 1.9 min on 16 vCPUs (AMD EPYC).", "PBEsol+U single point with band energies (33 atoms, 100 k-points, bands at 70 k-points, spin-polarised): 6 s on one H100 GPU.", "PBEsol+U DFPT permittivity and Born charges with their ground state (33 atoms, 100 k-points, 384-point k-mesh for the field's response in a reduced basis, spin-polarised): 18 min on one H100 GPU.", "phonopy, phonon spectrum and thermal properties from given force constants (33 atoms): 54 s on 4 vCPUs (Intel Xeon).", "phonopy, phonon density of states from given force constants (33 atoms): 16 s on 4 vCPUs (Intel Xeon).", "phonopy, phonon dispersion from given force constants (33 atoms): 2 s on 4 vCPUs (AMD EPYC).", "Together these used 978 vCPU-hours and 1.8 h of an H100."]}}